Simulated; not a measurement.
{"property": "XPS core-level shifts at a defect", "host": "Hf₀.₅Zr₀.₅O₂ in hafnia's polar orthorhombic form, with Hf and Zr in alternate (001) planes", "formula": "HfZrO4", "space_group": "Pc", "defect": "Al on a site of Zr next to Si on a site of Hf", "symbol": "Al_Zr–Si_Hf(-1)", "charge": -1, "series": ["Core-level shifts of Al in Hf₀.₅Zr₀.₅O₂ in hafnia's polar orthorhombic form, with Hf and Zr in alternate (001) planes", "Core-level shifts of Si in Hf₀.₅Zr₀.₅O₂ in hafnia's polar orthorhombic form, with Hf and Zr in alternate (001) planes", "Core-level shifts of the host's atoms around a guest on a site of Zr next to Si on a site of Hf in Hf₀.₅Zr₀.₅O₂ in hafnia's polar orthorhombic form, with Hf and Zr in alternate (001) planes"], "method": "Every value is calculated by DFT, and not measured, in the plane-wave PAW program VASP 6.6.1. The cell has 144 sites, on a lattice from r²SCAN in our DFT code, with one mean-value k-point, a cutoff of 410 eV and the PAW files Al_GW, Hf_sv_GW, O, Si_GW and Zr_sv. The start is the lowest state of this charge in an earlier search of many sites, shapes and spins, in r²SCAN and HSE06. Its relaxation is in the meta-GGA r²SCAN, as a closed shell. That state's bonds, charges and core levels are used to choose at most three atoms, within 5.5 Å of the defect. On that structure, r²SCAN, the screened hybrid HSE06 and the GGA PBEsol give each one's binding energy as the difference of two total energies (ΔSCF), without and with a whole core hole. Its electron leaves the cell, the valence electrons relax, and the atoms and the other core electrons are held. The hole has no spin, and there is no spin–orbit coupling. Such an energy holds a constant of the PAW file, so only its shift is given, from a reference in the same supercell. Our own code aligns each cell with the perfect one by its far atoms' core levels, and takes out the potential of a charged defect's images, as Kumagai and Oba's point charges (Phys. Rev. B 89, 195205) in the crystal's calculated static permittivity. Bader charges are from critic2, with the smooth valence density summed in the whole density's basins, so they can differ from all-electron ones. The warm-ups start from neutral atoms' density, which in a charged cell draws a harmless warning from VASP's mixer (BRMIX).", "definitions": "A positive shift is to a higher binding energy. It's that between two peaks of one sample, with one Fermi level, in the limit of few defects. A defect that moves the Fermi level also moves all the peaks together, which isn't counted. A charged defect's own potential is counted, with no screening by free carriers or by a nearby defect of the other sign. The initial-state part is from the Kohn–Sham core level in the ground state, and the screening part is the rest, which is negative where the electrons screen the hole better than at the reference. The final state is the one that an SCF with a closed shell reached, and there are no satellites, widths or intensities. Few atoms lie beside a dilute defect, so a shift doesn't show that its peak could be seen. A small v is a vacancy.", "lab_check": "This method missed its lab check, whose mark was a mean miss of 25%. On 36 shifts of a host's atom with one or two known bonds changed, r²SCAN's mean miss was 0.63 eV, or 56% of the measured shifts' mean size (59% in HSE06 and 52% in PBEsol). Of the 34 that were measured at 0.3 eV or more, it gave 33 the right sign and 1 almost no shift, but it gave the smaller shift of Si–H in silicon the wrong sign. All are lines of O, C, Si, Ge or As, so no metal's line was checked, and none was measured at a lone defect in a bulk crystal. They are of the same bond at a surface, at an interface or in a film, where its strain, screening and charge differ. Our shift was too large in 13 of the 14 where our defect was charged (mostly O–H), and too small in 15 of the 22 where it was neutral. On 6 shifts between two forms of a guest, mostly in heavily doped or implanted samples, r²SCAN's mean miss was 2.55 eV (89%), with every sign right. Most of that miss is from two shifts in SiO₂ between forms of opposite charge, which it made about 2.5 times too large.", "known_error": "In our tests in r²SCAN, a cell about twice as large moved 35 shifts at 16 charged defects by a mean 0.02 eV (1.5% of their mean size) and at most 0.08, and 12 shifts at 6 neutral ones by a mean 0.04 eV (6%) and at most 0.15, at a deep defect in silicon. A cutoff of 600 eV with harder PAW files for the light elements moved 20 shifts by a mean 0.01 eV (0.7%). Like atoms' core levels in the perfect cells differ by up to 0.04 eV, and mostly by under 0.01, so a shift of under 0.1 eV means little. Searching 61 defects again, with three times the random moves, found a lower state at 7 of their 183 stable charges (4%).", "notes": ["In our tests on a few gas molecules, the frozen core of this PAW file for Al put two Al 2p shifts a mean 0.15 eV (12%) off all-electron ΔSCF's in PySCF.", "In our tests on a few gas molecules, the frozen core of this PAW file for Si made Si 2p shifts about 10% larger than all-electron ΔSCF's in PySCF with bonds to F or Cl, and about 20% with bonds to O."], "lines": [{"line": "Al 2p", "atom": "Al1", "which": "the defect's own Al", "neighbours_in_r²SCAN": "6 O at 1.90 to 2.10 Å", "Bader_charge_in_r²SCAN_e": 2.52, "against": "the line of Al_Hf(-1) in the same crystal", "shift_eV": {"r²SCAN": -0.17, "HSE06": -0.18, "PBEsol": -0.16}, "agreement_between_methods": "The three methods agree on the sign. They span 0.02 eV, or 12% of their mean size.", "parts_in_r²SCAN_eV": {"initial_state": -0.2, "screening": 0.03}, "alignment_and_images_included_in_r²SCAN_eV": -0.07, "reference_sites_in_r²SCAN": [{"neighbours": "6 O at 1.89 to 2.12 Å", "Bader_charge_e": 2.52}]}, {"line": "Si 2p", "atom": "Si2", "which": "the defect's own Si", "neighbours_in_r²SCAN": "5 O at 1.72 to 1.87 Å", "Bader_charge_in_r²SCAN_e": 3.18, "against": "the line of Si_Hf(0) in the same crystal", "shift_eV": {"r²SCAN": -0.22, "HSE06": -0.26, "PBEsol": -0.22}, "agreement_between_methods": "The three methods agree on the sign. They span 0.04 eV, or 17% of their mean size.", "parts_in_r²SCAN_eV": {"initial_state": 0.05, "screening": -0.27}, "alignment_and_images_included_in_r²SCAN_eV": -0.24, "reference_sites_in_r²SCAN": [{"neighbours": "4 O at 1.62 to 1.71 Å and 1 Zr at 2.93 Å", "Bader_charge_e": 3.17}]}, {"line": "O 1s", "atom": "O4", "which": "the O whose bonds the defect changes most, or one of several such, which is on or near a site of its own, 1.8 Å from the nearest part of the defect", "neighbours_in_r²SCAN": "1 Si at 1.77 Å, 1 Zr at 2.10 Å and 1 Hf at 2.26 Å", "Bader_charge_in_r²SCAN_e": -1.42, "against": "the line of O on the same kind of site in the perfect crystal", "shift_eV": {"r²SCAN": -0.57, "HSE06": -0.65, "PBEsol": -0.55}, "shift_from_the_mean_line_of_all_its_sites_eV": {"r²SCAN": -0.36, "HSE06": -0.42, "PBEsol": -0.33}, "agreement_between_methods": "The three methods agree on the sign. They span 0.10 eV, or 17% of their mean size.", "parts_in_r²SCAN_eV": {"initial_state": -0.74, "screening": 0.17}, "alignment_and_images_included_in_r²SCAN_eV": -0.29, "reference_sites_in_r²SCAN": [{"is_this_atom's": true, "share": 0.25, "neighbours": "2 Hf at 2.12 to 2.24 Å and 2 Zr at 2.15 to 2.26 Å", "Bader_charge_e": -1.34, "shift_from_the_mean_eV": 0.21}, {"share": 0.25, "neighbours": "2 Hf at 2.13 to 2.25 Å and 2 Zr at 2.13 to 2.26 Å", "Bader_charge_e": -1.34, "shift_from_the_mean_eV": 0.23}, {"share": 0.25, "neighbours": "2 Hf at 2.04 to 2.13 Å and 1 Zr at 2.17 Å", "Bader_charge_e": -1.32, "shift_from_the_mean_eV": -0.22}, {"share": 0.25, "neighbours": "2 Zr at 2.04 to 2.16 Å and 1 Hf at 2.13 Å", "Bader_charge_e": -1.32, "shift_from_the_mean_eV": -0.22}]}], "structure_in_r²SCAN": {"shape": "One Al lies on a 7-fold site of Zr, with 6 O at 1.90 to 2.10 Å. One Si lies on a 7-fold site of Hf, with 5 O at 1.72 to 1.87 Å. Those two atoms are 4.26 Å apart.", "largest_force_eV_per_Å": 0.03, "triplet_above_the_closed_shell_at_this_structure_and_k_point_eV": 4.59, "nearest_and_most_shifted_atoms": {"columns": "atom, x, y and z (Å from the defect's middle), Bader charge (e), and initial-state shift (eV; Al 2p, Hf 4f, O 1s, Si 2p and Zr 3d) from its own site in the perfect crystal, or for one of the defect's own atoms from its reference", "rows": ["Al1 -1.660 0.014 1.332 +2.52 -0.20", "Si2 1.660 -0.013 -1.331 +3.18 +0.05", "O3 0.661 -1.219 -2.045 -1.50 +0.00", "O4 0.525 1.123 -0.578 -1.42 -0.74", "O5 2.019 -0.790 0.226 -1.46 +0.08", "O6 2.231 1.182 -2.551 -1.46 -0.25", "O7 3.169 -0.879 -2.005 -1.41 -0.02", "O8 -0.642 -1.386 0.537 -1.40 -0.35", "O9 -2.059 -0.892 2.960 -1.41 -0.32", "O10 -3.211 -0.877 0.505 -1.39 -0.32", "O11 -0.197 1.034 2.193 -1.43 -0.34", "O12 -2.293 1.300 -0.037 -1.43 -0.58", "O13 -2.748 1.428 2.436 -1.38 -0.22", "O14 2.929 1.508 -0.076 -1.32 -0.42", "O15 -0.382 1.400 -2.902 -1.25 -0.81", "Hf16 -3.793 0.139 3.725 +2.65 -0.16", "Hf17 -1.151 2.418 -1.369 +2.65 -0.51", "Zr18 -1.496 0.135 -3.950 +2.66 -0.44"]}, "references": {"Al_Hf(-1)": "One Al lies on a 7-fold site of Hf, with 6 O at 1.89 to 2.12 Å.", "Si_Hf(0)": "One Si lies between the sites, with 4 O at 1.62 to 1.71 Å and 1 Zr at 2.93 Å. A 7-fold site of Hf is empty, 1.30 Å from the Si."}, "primitive_cell_Å": ["0.0000 5.0511 0.0000", "-0.0077 0.0000 5.0781", "5.2654 0.0000 -0.0080"], "supercell_matrix": [[-2, 1, -1], [1, -2, -1], [-1, -2, 1]], "nearest_image_Å": 12.5}, "run_times": ["r²SCAN relaxation in VASP, with core levels and a triplet's single point, 3 runs (144 atoms): 950 to 1,004 s each on 16 vCPUs (AMD EPYC).", "r²SCAN relaxation of the perfect cell in VASP, with core levels (144 atoms): 748 s on 16 vCPUs (AMD EPYC).", "r²SCAN single point in VASP, and its Bader charges in critic2, 4 runs (144 atoms): 155 to 253 s each on 16 vCPUs (AMD EPYC, Intel Xeon).", "r²SCAN single points without a core hole and with each, in VASP, from a semilocal warm-up, 4 runs (144 atoms): 366 to 1,071 s each on 16 vCPUs (AMD EPYC).", "HSE06 single point without a core hole, in VASP, from a semilocal warm-up, 4 runs (144 atoms): 1,209 to 1,790 s each on 16 vCPUs (AMD EPYC, Intel Xeon).", "HSE06 single point with a core hole, in VASP, from a semilocal warm-up, 9 runs (144 atoms): 953 to 1,731 s each on 16 vCPUs (AMD EPYC, Intel Xeon).", "PBEsol single points without a core hole and with each, in VASP, from a semilocal warm-up, 4 runs (144 atoms): 247 to 459 s each on 16 vCPUs (AMD EPYC, Intel Xeon).", "PBEsol single point without a core hole, in VASP, from a semilocal warm-up (144 atoms): 122 s on 16 vCPUs (AMD EPYC)."]}